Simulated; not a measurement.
{"formula": "Ni2Fe3Sb(PO4)6", "space_group": "R3", "property": "Mössbauer parameters", "of": {"nucleus": "121Sb"}, "method": {"name": "r²SCAN", "program": "dft", "known_error": "In our tests its isomer shifts missed 16 measured ones by 0.5 mm/s on average, and its quadrupole couplings missed 83 measured ones of various elements, three of them Sb's, by 10% in the median."}, "notes": ["The parameters are for atoms at rest. Velocities are for the γ ray of 37.13 keV. They are calculated without the U, on the structure and in the magnetic order that r²SCAN+U gave. The coupling is eQVzz, for the ground level's tabulated quadrupole moment Q of −543 mb (Stone, IAEA, INDC(NDS)-0833, 2021).", "The hyperfine field rests on the calculated magnetic order, leaves out its orbital and dipolar parts, and isn't given as a value. At Sb in Pd₂MnSb it was 15% too large (Phys. Rev. C 13, OSTI 7362589).", "The isomer shift is against InSb, from the density at the nucleus by a straight line that is fitted to the measured shifts of 16 sites. In our tests that line put InSb itself at +0.47 mm/s, and not at zero. How well it ranks similar crystals hasn't been tested.", "Spin–orbit coupling is left out, which can move the gradients at and beside Sb. In our tests it moved some heavy elements' by next to nothing, and Bi's in Bi₂Se₃ by over half.", "The gradients are those of the magnetic state, whose order, uneven filling of the orbitals or slight distortion can give a site a gradient or an asymmetry that the structure's symmetry forbids.", "The remaining notes are on the crystal's structure and ground state.", "In our tests on oxides, the gap in r²SCAN with a U missed measured ones by 0.5 eV on average, and was about as often too wide as too narrow.", "r²SCAN+U can choose the wrong magnetic order, or give one to a crystal that really has none."], "caution": "The crystal's structure or ground state is in some doubt; see the notes after the results.", "structure": {"cell": {"a": 8.567, "c": 20.5}, "sites": [["Ni", "3a", 0, 0, -0.0011], ["Ni", "3a", 0, 0, 0.4936], ["Fe", "3a", 0, 0, 0.1384], ["Fe", "3a", 0, 0, 0.3498], ["Fe", "3a", 0, 0, 0.6368], ["Sb", "3a", 0, 0, 0.8512], ["P", "9b", 0.0037, 0.7077, 0.243], ["P", "9b", 0.0366, 0.3674, 0.4089], ["O", "9b", 0.0035, 0.1989, 0.8059], ["O", "9b", 0.0008, 0.8013, 0.3048], ["O", "9b", 0.0142, 0.1803, 0.4199], ["O", "9b", 0.0142, 0.8367, 0.9178], ["O", "9b", 0.1413, 0.6782, 0.8485], ["O", "9b", 0.1462, 0.4655, 0.3501], ["O", "9b", 0.1654, 0.6788, 0.2345], ["O", "9b", 0.1688, 0.4824, 0.7354]], "relaxed_in": "r²SCAN+U (U = 2.4 eV on Ni and 2.5 eV on Fe)", "starting_structure": "a calculated one from the Materials Project"}, "values": {"sites": {"Sb": {"isomer_shift_mm_per_s": 9.45, "quadrupole_coupling_mm_per_s": 0.03, "Vzz_1e21_V_per_m2": -0.063, "asymmetry": 0, "Vzz_axis": "along c", "contact_hyperfine_field_T": null}}}, "ground_state": {"method": "r²SCAN+U", "program": "dft", "energy_above_hull_meV_per_atom": 22, "magnetic_order": "ferrimagnetic", "kind_of_order_is_decided_in_this_method": false}, "notes_on_the_results": {"notes": ["At Sb the calculation gives a contact hyperfine field of +9.6 T, counted as positive along the crystal's net spin moment.", "By Löwdin's projections, Sb's valence shell holds 0.93 s and 1.68 p electrons, of which the p orbital along the axis of Vzz holds 0.56 electrons, and the two across it 0.56 each on average. These counts move charge from anions to cations, so they compare only between sites with like neighbours, and to about 0.03 electron. In our tests an imbalance of under 0.2 electron followed the gradient poorly. In a few test crystals an s electron was worth about −19 mm/s of shift, and a p electron +1.", "The remaining notes are on the crystal's structure and ground state.", "The magnetic order is undecided, since the lowest states are too close to rank with confidence."]}, "run_times": {"this_property": ["r²SCAN single point, 2 runs (36 atoms, spin-polarised): 12 s (3×3×3 k-mesh) and 40 s (98 k-points) on 16 vCPUs (AMD EPYC).", "r²SCAN single point with electric field gradients (36 atoms, 98 k-points, spin-polarised): 93 s on 16 vCPUs (AMD EPYC).", "r²SCAN single point (36 atoms, 98 k-points, spin-polarised): 93 s on 16 vCPUs (AMD EPYC).", "Together these used 63 vCPU-minutes."]}}